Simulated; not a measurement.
{"formula": "K2HgZn3F12", "space_group": "C2/m", "property": "magnetic ground state among collinear orders", "method": {"name": "r²SCAN", "program": "dft", "known_error": "On oxides and halides that come out as metals without a U in our tests, it told rightly whether a magnet has a net moment or is an antiferromagnet in 25 of 44, and gave moments to 32 of 38 that have no magnetic order. Its competing phases and elements may have used any of our builds. Put on one zero, their energies agreed within 0.13 meV per atom in nine of ten, but about one magnetic run in fifty ended in another state."}, "notes": ["The moments are spins alone, and a site's is that within a sphere whose radius is about 0.4 of its atom's shortest bond.", "A label such as Zn1 counts that element's sites, in the structure's order.", "The values with spin–orbit coupling rest on a further run, with no atom moved and the spins started along c. All the others leave it out.", "Without a U, r²SCAN can turn an insulating oxide or halide with moments into a metal.", "r²SCAN can give a metal moments that are too large, or that the real one lacks, and can choose the wrong order."], "caution": "Some of these results are doubtful; see the notes after them.", "values": {"magnetic_order": "ferromagnetic", "kind_of_order_is_decided_in_this_method": false, "net_moment_μB_per_formula_unit": 1.79, "magnetisation_T": 0.075, "site_moments_μB": {"Hg": 0.27, "Zn1": 0.12, "Zn2": 0.13, "F3": 0.07, "F2": 0.07, "F4": 0.12, "F1": 0.15}, "spin_polarisation_at_fermi_level_percent": -57, "with_spin_orbit": {"sizes_of_spin_moments_μB": {"Hg": 0.27}, "net_spin_moment_μB_per_formula_unit": 1.84}, "without_it_on_the_same_k_points": {"sizes_of_spin_moments_μB": {"Hg": 0.27}, "net_spin_moment_μB_per_formula_unit": 1.88}, "list_of_orders": [{"order": "parallel spins", "energy_meV_per_magnetic_atom": 0}, {"order": "spins opposed in none of the Hg–Hg pairs at 7.26 Å and 1/4 at 7.35 Å", "energy_meV_per_magnetic_atom": 9.4}, {"order": "spins opposed in none of the Hg–Hg pairs at 7.26 Å and half at 7.35 Å", "energy_meV_per_magnetic_atom": 15.0}, {"order": "spins opposed in all of the Hg–Hg pairs at 7.26 Å and half at 7.35 Å", "energy_meV_per_magnetic_atom": 28}]}, "structure": {"cell": {"a": 12.768, "b": 7.258, "c": 7.372, "beta": 125.19}, "sites": [["K", "4i", 0.4354, 0, 0.6952], ["Hg", "2a", 0, 0, 0], ["Zn", "2c", 0, 0, 0.5], ["Zn", "4e", 0.25, 0.25, 0], ["F", "4i", 0.0912, 0, 0.3382], ["F", "4i", 0.2872, 0, 0.1059], ["F", "8j", 0.1144, 0.1922, 0.6865], ["F", "8j", 0.1158, 0.2618, 0.0547]], "relaxed_in": "r²SCAN", "starting_structure": "a calculated one from the Alexandria database"}, "ground_state": {"method": "r²SCAN", "program": "dft", "energy_above_hull_meV_per_atom": 47}, "notes_on_the_results": {"notes": ["By their coarse meshes of k-points, the list's energies can be several meV off.", "The polarisation is averaged over about 0.1 eV, and is negative since it favours the minority spin.", "The crystal's relaxation began in space group R-3m with 18 atoms in the primitive cell, and didn't keep that symmetry.", "The magnetic order is undecided, since the lowest states are too close to rank with confidence. One of them has opposed spins and no net moment, and the values are for another.", "This is the lowest state found from 19 collinear starts. The list's distances and energies, per Hg, are from rougher runs with fewer k-points, on one structure close to the final one. With the two compared states relaxed and with the full k-points, the best other state lies 1.4 meV per Hg higher. The list leaves out further states, from +34 up.", "Parallel spins gain 119 meV per Hg on leaving the crystal's symmetry, under which the electrons share a degenerate level's orbitals equally. That comes from filling some of those orbitals rather than others, together with the distortion, and mostly from the filling if the atoms hardly move.", "The ground state's Fermi level lies about 0.5 eV below a gap of about 3.6 eV, with 2 holes between them for every 18 atoms. It isn't a half-metal: the majority spin has a gap of 4.02 eV, but the Fermi level lies 0.13 eV below it."]}}